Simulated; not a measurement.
{"formula": "TaVPd4", "space_group": "C2/m", "property": "electric field gradients and quadrupole couplings", "method": {"name": "r²SCAN", "program": "our DFT code", "known_error": "In our tests on 74 crystals, none a known magnet or with a U, 83 quadrupole couplings lay typically 10% from the measured ones, but small ones can be far off, and in four salts with nearly degenerate d orbitals Fe's Mössbauer splittings were mostly 1.6 to 3 times too large."}, "notes": ["The gradients are for atoms at rest. Vzz is the tensor's principal value of largest size. A coupling is the size of eQVzz/h, for the isotope's tabulated quadrupole moment Q (Stone, IAEA, INDC(NDS)-0833, 2021). A site's number counts its element's sites in the structure's order.", "Spin–orbit coupling is left out, which can move the gradients at and beside Ta. In our tests it moved some heavy elements' by next to nothing, and Bi's in Bi₂Se₃ by over half.", "The gradients are those of the magnetic state, whose order, uneven filling of the orbitals or slight distortion can give a site a gradient or an asymmetry that the structure's symmetry forbids. Where it makes a site's atoms differ, the largest is given. An NQR line leaves out the hyperfine field of that order, which would split it.", "The remaining notes are on the crystal's structure and ground state.", "A non-collinear magnetic order, of which none was calculated, may be lower.", "r²SCAN can give a metal moments that are too large, or that the real one lacks, and can choose the wrong order."], "caution": "Some of these results are doubtful; see the notes after them.", "values": {"sites": {"Ta": {"Vzz_1e21_V_per_m2": 9.14, "asymmetry": 0.57, "isotope": "181Ta", "quadrupole_coupling_size_MHz": 701, "highest_NQR_line_MHz": 145}, "V": {"Vzz_1e21_V_per_m2": 2.3, "asymmetry": 0.35, "Vzz_axis": "along b (towards a neighbouring Pd)", "isotope": "51V", "quadrupole_coupling_size_MHz": 2.9, "highest_NQR_line_MHz": 0.613}, "Pd1": {"Vzz_1e21_V_per_m2": 5.55, "asymmetry": 0.28, "isotope": "105Pd", "quadrupole_coupling_size_MHz": 88.6, "highest_NQR_line_MHz": 26.2}, "Pd2": {"Vzz_1e21_V_per_m2": 5.93, "asymmetry": 0.47, "isotope": "105Pd", "quadrupole_coupling_size_MHz": 94.6, "highest_NQR_line_MHz": 27.3}}}, "structure": {"cell": {"a": 4.706, "b": 8.424, "c": 4.699, "beta": 104.02}, "sites": [["Ta", "2a", 0, 0, 0], ["V", "2d", 0, 0.5, 0.5], ["Pd", "4g", 0, 0.3379, 0], ["Pd", "4h", 0, 0.1628, 0.5]], "relaxed_in": "r²SCAN", "starting_structure": "a calculated one from the Alexandria database"}, "ground_state": {"method": "r²SCAN", "program": "our DFT code", "energy_above_hull_meV_per_atom": 15, "magnetic_order": "antiferromagnetic"}, "notes_on_the_results": {"notes": ["By Löwdin's projections, V's d orbitals hold 3.77 electrons, and dxy + dx²−y² − (dxz + dyz)/2 − dz² is +0.16, with z along the axis of Vzz. These counts move charge from anions to cations, so they compare only between sites with like neighbours, and to about 0.03 electron. A positive imbalance makes Vzz more positive, but uneven p orbitals, which aren't counted, often outweigh it.", "The gradient at Pd1 and Pd2 is what is left of large parts that cancel. In our repeats of gradients over 0.3 × 10²¹ V/m² that passed our other checks, our DFT code's and VASP's sizes differed by over a quarter at 3 of 36 sites of Pd and 12 of 55 of Pt.", "At Ta, Pd1 and Pd2, a coarser mesh of k-points may change the gradient by up to a quarter, or by 0.04 × 10²¹ V/m² where it is small."]}, "run_times": {"this_property": ["Our DFT code, r²SCAN single point with electric field gradients, 2 runs (12 atoms, spin-polarised): 53 s (486 k-points) and 75 s (1,008 k-points) on 16 vCPUs (AMD EPYC).", "Our DFT code, r²SCAN single point (12 atoms, 486 k-points, spin-polarised): 66 s on 16 vCPUs (AMD EPYC).", "Together these used 52 vCPU-minutes."]}}